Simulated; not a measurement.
{"formula": "BaIrAl6", "space_group": "P4/mmm", "property": "orbital make-up of the electronic states", "method": {"name": "r²SCAN, with Löwdin's projections of the states", "program": "our DFT code", "known_error": "In our tests on 61 crystals, our DFT code and VASP agreed within 0.05 eV on a centre and 1 point on a share nine times in ten, but another choice of orbitals often changes a share by 10 to 60% of itself, and typically moves a centre by 0.1 eV, or by 0.3 for an early metal's d and 0.7 for a metal's p."}, "notes": ["Our DFT code projects the states on free atoms' orbitals, made orthogonal by Löwdin's method, and our own script averages over energy, so counts and shares are approximate.", "A shell's centre is the mean energy of the middle 80% of its filled states, over all its element's atoms, and its marks are the means around their 10% and 90% points. Its count includes its share of the bonds, so a formally empty shell has one too.", "Energies are from the Fermi level, and states are counted down to −12 eV, or −17 for Ba 5p and Al 3p. A shell may have gaps between its marks, so its centre is a mean and needn't be a level. Weight in a distant band can pull a mark far out, and the centre too.", "Densities of states are of both spins, and are converged to about 5%, except beside narrow peaks and in dips. Those at the Fermi level are averaged over about 0.1 eV, so beside a steep edge they take in its tail.", "The rest of the states lies in shells that aren't named, such as most elements' outer s, or in no orbital, as between the atoms. Most metals' empty p shells aren't projected on, so their neighbours' counts and shares take in part of that weight.", "The empty d shell of Ba is projected on for the shares, and not for the counts.", "The d shell of Ba is wide enough to take in part of the neighbours' states, so its weight at the Fermi level can be too high.", "These states are calculated without spin–orbit coupling, which would split Ba 5p and Ir 5d."], "structure": {"cell": {"a": 4.366, "c": 8.619}, "sites": [["Ba", "1a", 0, 0, 0], ["Ir", "1b", 0, 0, 0.5], ["Al", "2h", 0.5, 0.5, 0.1545], ["Al", "4i", 0, 0.5, 0.3438]], "relaxed_in": "r²SCAN", "starting_structure": "a calculated one from the Alexandria database"}, "values": {"filled_shells": {"Ba 5p": {"electrons_per_atom": 5.9, "centre_eV": -13.15, "lower_mark_eV": -13.4, "upper_mark_eV": -11.3}, "Ir 5d": {"electrons_per_atom": 8.3, "centre_eV": -2.93, "lower_mark_eV": -4.7, "upper_mark_eV": -1.1}, "Al 3p": {"electrons_per_atom": 2.2, "centre_eV": -2.97, "lower_mark_eV": -7.2, "upper_mark_eV": -0.5}}, "states_at_the_fermi_level_per_eV_per_atom": 0.36, "mean_states_per_eV_per_atom_in_ranges_from_the_fermi_level": {"−1.5 to 0 eV": 0.57, "−0.3 to 0 eV": 0.39, "0 to 0.3 eV": 0.35, "0 to 1.5 eV": 0.25}, "shares_at_the_fermi_level_percent": {"Al 3p": 64, "Ba 5d": 15, "Ir 5d": 11, "the rest": 11}, "states_at_the_fermi_level_per_eV_per_atom_of_its_element": {"Ba 5d": 0.43, "Ir 5d": 0.31, "Al 3p": 0.31}}, "ground_state": {"method": "r²SCAN", "program": "our DFT code", "energy_above_hull_meV_per_atom": 78, "magnetic_order": "none"}, "notes_on_the_results": {"notes": ["Within 1.5 eV of the Fermi level the density of states, per eV and atom and averaged over about 0.1 eV, is highest (0.72) at −1.00 eV. It stays above half of that from −1.93 to −0.03 eV, which reaches beyond those 1.5 eV. Within 1.5 eV of the Fermi level it is lowest (0.15) at +1.15 eV."]}, "run_times": {"this_property": ["Our DFT code, r²SCAN single point with density of states, 2 runs (8 atoms, 256 k-points, 1,800-point k-mesh for the density of states): 8 s each on 16 vCPUs (AMD EPYC).", "Of these, the runs added for the analysis of the shells (methods run: r²SCAN) used 2.1 vCPU-minutes.", "Of these, the runs added for the analysis of the Fermi level (methods run: r²SCAN) used 2.1 vCPU-minutes.", "A calculation may also rest on runs that weren't added for it."]}}